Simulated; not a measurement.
{"formula": "Au5Al2Sn2", "space_group": "P-1", "property": "Mössbauer parameters", "of": {"nucleus": "119Sn"}, "method": {"name": "r²SCAN", "program": "dft", "known_error": "In our tests its isomer shifts missed 27 measured ones by 0.12 mm/s on average, and its splittings were typically a quarter off, and too large for tin(II)."}, "notes": ["The parameters are for atoms at rest. Velocities are for the γ ray of 23.87 keV. The splitting has the sign of eQVzz, for the excited level's tabulated quadrupole moment Q of −132 mb (Stone, IAEA, INDC(NDS)-0833, 2021).", "The isomer shift is against CaSnO₃ or SnO₂, from the density at the nucleus by a straight line that is fitted to the measured shifts of 27 sites. How well it ranks similar crystals hasn't been tested.", "Spin–orbit coupling is left out, which can move the gradients at and beside Au and Sn. In our tests it moved some heavy elements' by next to nothing, and Bi's in Bi₂Se₃ by over half."], "values": {"sites": {"Sn": {"isomer_shift_mm_per_s": 2.35, "quadrupole_splitting_mm_per_s": 0.68, "Vzz_1e21_V_per_m2": -7.42, "asymmetry": 0.79, "Vzz_axis": "at 42° to its shortest bond (to Au)"}}}, "structure": {"cell": {"a": 4.359, "b": 6.875, "c": 6.795, "alpha": 77.19, "beta": 77.33, "gamma": 75.13}, "sites": [["Au", "1a", 0, 0, 0], ["Au", "2i", 0.1428, 0.4686, 0.2989], ["Au", "2i", 0.4161, 0.0362, 0.2949], ["Al", "2i", 0.0292, 0.1705, 0.6024], ["Sn", "2i", 0.3736, 0.32, 0.9189]], "relaxed_in": "r²SCAN", "starting_structure": "a calculated one from the Alexandria database"}, "ground_state": {"method": "r²SCAN", "program": "dft", "energy_above_hull_meV_per_atom": 79, "magnetic_order": "none"}, "notes_on_the_results": {"notes": ["By Löwdin's projections, Sn's valence shell holds 1.65 s and 2.67 p electrons, of which the p orbital along the axis of Vzz holds 0.96 electrons, and the two across it 0.85 each on average. These counts move charge from anions to cations, so they compare only between sites with like neighbours, and to about 0.03 electron. In our tests an imbalance of under 0.2 electron followed the gradient poorly. In a few test crystals an s electron was worth about +3.6 mm/s of shift, and a p electron −0.4."]}, "run_times": {"this_property": ["r²SCAN single point with electric field gradients, 2 runs (9 atoms): 32 s (1,200 k-points) and 50 s (2,280 k-points) on 16 vCPUs (AMD EPYC).", "r²SCAN single point (9 atoms, 540 k-points): 27 s on 16 vCPUs (AMD EPYC).", "Together these used 29 vCPU-minutes."]}}